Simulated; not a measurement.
{"material": "Sr₀.₅Ca₀.₅TiO₃/CaTiO₃ on SrTiO₃(001)", "family": "junctions of perovskite oxides", "design": {"substrate": "SrTiO3", "face": "001", "first": "Sr0.5Ca0.5TiO3", "second": "CaTiO3"}, "junction": "Sr₀.₅Ca₀.₅TiO₃/CaTiO₃ on SrTiO₃(001)", "structure": "perovskite", "substrate": "SrTiO₃", "face": "(001)", "method": {"program": "dft", "version": "0.2.0 for most permittivities and relaxations of superlattices", "settings": "PAW at 520 eV. Each layer is relaxed in r²SCAN as a strained bulk crystal. Its band edges are those of a dielectric-dependent hybrid, which is PBE0 with its share of exact exchange set once to the inverse of the layer's electronic permittivity in r²SCAN. r²SCAN adds the shifts from a finer k-mesh and from spin–orbit coupling. The potentials at the atoms of an r²SCAN superlattice line up the two layers, whose middles are held while the interfaces relax, and the barriers are the mean of its two interfaces'."}, "check_against_measurements": {"summary": "The barrier for holes was compared with five measured junctions (Schafranek et al., 2011; Treske et al., 2015; Baniecki et al., 2017; Kim et al., 2019; Hoffmann et al., 2026), which are too few for a verdict. Two of the five are photoemission values that their authors think 0.3 and 0.4 eV too small, and two more junctions were left out since laboratories disagree. Its mean error was 0.58 eV in a value, more than the measured values' mean size of 0.34 eV, and 0.43 eV in a change between two junctions, which beats predicting no change (0.73 eV) only through one of the five. Two barriers calculated as 1.1 eV were measured as 0.16 and 0.30 eV, and one calculated as −0.54 eV as 0.15 eV. HSE06, which hadn't been chosen beforehand, did better on the same five, with 0.37 eV in a value and 0.16 eV in a change. The barrier for electrons did worse than predicting no change, with a mean error of 1.2 eV on six junctions, whose values were derived from valence offsets and gaps, or from tunnelling fits that their authors call underestimates (Kim et al., 2017 and 2019; Cho et al., 2021). Alloys and the gaps are unchecked.", "properties": {"barrier for holes": {"bar": "missed, with too few cases, an error in a change of 0.43 eV, against a bar of 0.35 and 0.73 for predicting no change, and an error in a value of 0.58 eV, against a bar of 0.17", "least_change_taken_as_resolved": "0.75 eV"}}, "failed": {"barrier for electrons": "an error in a change of 0.83 eV, against a bar of 0.13 and 0.27 for predicting no change"}}, "warnings": "An alloy is one small ordered cell, the interfaces are undoped, and the atoms don't vibrate. Whether a layer could be grown, or would relax its strain, separate or take another structure, is untested. Each bulk layer keeps a centre of inversion, so a ferroelectric is calculated unpolarised. The superlattice's free planes can polarise. In five junctions with a titanate, barring their moves in the plane changed the r²SCAN line-up by up to 0.05 eV. Relaxed in the DFT code's r²SCAN, eleven alloys' lattice constants lay from 0.1% below to 0.8% above the interpolated ones, so an alloy's strains can be out by that much. Two B cations in equal amounts are in rock-salt order, whose gap may be far from a random alloy's. The layers share an AO plane at one interface and a BO₂ plane at the other, and the barriers are the mean of the two. Those planes leave no charge even where the cations' valences differ, so any electron gas is left out.", "definitions": "The barrier for electrons is the second layer's conduction edge less the first's, and that for holes is the first's valence edge less the second's. Of the four methods, the last is the result, and the only one that the check against measurements speaks of. The substrate only sets the lattice in the plane. Strain is positive under tension, against a lattice that in an alloy is interpolated linearly between calculated ones.", "barriers_from_the_first_layer_into_the_second_eV": {"r²SCAN": {"electrons": 0.014, "holes": 0.194}, "HSE06": {"electrons": 0.037, "holes": 0.186}, "dielectric-dependent hybrid": {"electrons": 0.032, "holes": 0.17}, "that hybrid with spin–orbit coupling": {"electrons": 0.034, "holes": 0.164}}, "calculated_alignment": "between straddling and staggered, as one barrier is under 0.1 eV", "layers": [{"material": "Sr₀.₅Ca₀.₅TiO₃", "is_an_ordered_model_of_an_alloy": true, "strains_along_the_cell_vectors_in_the_plane_percent": [1.14, 1.14], "principal_strains_in_the_plane_percent": [1.14, 1.14], "strain_along_the_growth_percent": -0.58, "mean_bonds_A": {"Ti–O": 1.966}, "mean_B_O_B_angles_degrees": {"in the plane": 163.8, "across the plane": 160.6}, "electronic_permittivity_r2scan": 5.68, "share_of_exact_exchange": 0.176, "orbitals_of_the_edges_r2scan": {"valence": {"O 2p": 0.993, "Ti 3d": 0.005}, "conduction": {"O 2p": 0.024, "Ti 3d": 0.976}}, "gap_eV": {"r²SCAN": 2.483, "HSE06": 3.573, "dielectric-dependent hybrid": 3.639, "that hybrid with spin–orbit coupling": 3.636}, "structure_before_relaxing_A": {"symbols": ["O", "O", "O", "O", "O", "O", "O", "O", "O", "O", "O", "O", "Ti", "Ti", "Ti", "Ti", "Sr", "Ca", "Sr", "Ca"], "cell": [[5.524, 0.0, 0.0], [0.0, 5.524, 0.0], [0.0, 0.0, 7.672861]], "positions": [[1.2429, 1.5191, -0.191807], [4.0049, 1.2429, 0.191807], [1.5191, 4.2811, -0.191807], [4.2811, 4.0049, 0.191807], [0.27622, 0.0, 1.918215], [2.48578, 2.762, 1.918215], [1.2429, 1.5191, 4.028238], [4.0049, 1.2429, 3.644623], [1.5191, 4.2811, 4.028238], [4.2811, 4.0049, 3.644623], [-0.27622, 0.0, 5.754645], [3.03822, 2.762, 5.754645], [0.0, 0.0, 0.0], [2.762, 2.762, 0.0], [0.0, 0.0, 3.83643], [2.762, 2.762, 3.83643], [2.762, 0.0, 1.918215], [0.0, 2.762, 1.918215], [2.762, 0.0, 5.754645], [0.0, 2.762, 5.754645]]}, "structure_after_relaxing_A": {"symbols": ["O", "O", "O", "O", "O", "O", "O", "O", "O", "O", "O", "O", "Ti", "Ti", "Ti", "Ti", "Sr", "Ca", "Sr", "Ca"], "cell": [[5.524, 0.0, 0.0], [0.0, 5.524, 0.0], [0.0, 0.0, 7.680482]], "positions": [[1.233741, 1.529197, 7.377314], [4.021328, 1.258563, 0.075927], [1.502672, 4.265437, 7.604555], [4.290259, 3.994803, 0.303168], [0.233055, 0.21989, 1.92012], [2.452506, 2.632351, 1.92012], [1.233741, 1.529197, 4.143409], [4.021328, 1.258563, 3.764314], [1.502672, 4.265437, 3.916168], [4.290259, 3.994803, 3.537073], [5.290945, -0.21989, 5.760361], [3.071494, 2.891649, 5.760361], [0.0, -0.0, -0.0], [2.762, 2.762, -0.0], [0.0, -0.0, 3.840241], [2.762, 2.762, 3.840241], [2.789813, -0.061017, 1.92012], [0.022833, 2.663998, 1.92012], [2.734187, 0.061017, 5.760361], [-0.022833, 2.860002, 5.760361]]}}, {"material": "CaTiO₃", "is_an_ordered_model_of_an_alloy": false, "strains_along_the_cell_vectors_in_the_plane_percent": [2.28, 2.28], "principal_strains_in_the_plane_percent": [2.28, 2.28], "strain_along_the_growth_percent": -1.46, "mean_bonds_A": {"Ti–O": 1.975}, "mean_B_O_B_angles_degrees": {"in the plane": 156.4, "across the plane": 153.1}, "electronic_permittivity_r2scan": 5.69, "share_of_exact_exchange": 0.176, "orbitals_of_the_edges_r2scan": {"valence": {"O 2p": 0.993}, "conduction": {"O 2p": 0.022, "Ti 3d": 0.977}}, "gap_eV": {"r²SCAN": 2.691, "HSE06": 3.796, "dielectric-dependent hybrid": 3.841, "that hybrid with spin–orbit coupling": 3.834}, "structure_before_relaxing_A": {"symbols": ["O", "O", "O", "O", "O", "O", "O", "O", "O", "O", "O", "O", "Ti", "Ti", "Ti", "Ti", "Ca", "Ca", "Ca", "Ca"], "cell": [[5.524, 0.0, 0.0], [0.0, 5.524, 0.0], [0.0, 0.0, 7.535498]], "positions": [[1.2429, 1.5191, -0.188392], [4.0049, 1.2429, 0.188392], [1.5191, 4.2811, -0.188392], [4.2811, 4.0049, 0.188392], [0.276194, 0.0, 1.883874], [2.485806, 2.762, 1.883874], [1.2429, 1.5191, 3.956141], [4.0049, 1.2429, 3.579357], [1.5191, 4.2811, 3.956141], [4.2811, 4.0049, 3.579357], [-0.276194, 0.0, 5.651623], [3.038194, 2.762, 5.651623], [0.0, 0.0, 0.0], [2.762, 2.762, 0.0], [0.0, 0.0, 3.767749], [2.762, 2.762, 3.767749], [2.762, 0.0, 1.883874], [0.0, 2.762, 1.883874], [2.762, 0.0, 5.651623], [0.0, 2.762, 5.651623]]}, "structure_after_relaxing_A": {"symbols": ["O", "O", "O", "O", "O", "O", "O", "O", "O", "O", "O", "O", "Ti", "Ti", "Ti", "Ti", "Ca", "Ca", "Ca", "Ca"], "cell": [[5.524, 0.0, 0.0], [0.0, 5.524, 0.0], [0.0, 0.0, 7.526673]], "positions": [[1.194969, 1.569515, 7.216688], [3.956969, 1.192485, 0.309985], [1.567031, 4.331515, 7.216688], [4.329031, 3.954485, 0.309985], [0.437428, 0.104485, 1.881668], [2.324572, 2.866485, 1.881668], [1.194969, 1.569515, 4.073322], [3.956969, 1.192485, 3.453351], [1.567031, 4.331515, 4.073322], [4.329031, 3.954485, 3.453351], [5.086572, -0.104485, 5.645005], [3.199428, 2.657515, 5.645005], [0.0, -0.0, 0.0], [2.762, 2.762, 0.0], [0.0, -0.0, 3.763337], [2.762, 2.762, 3.763337], [2.803752, -0.211277, 1.881668], [-0.041752, 2.550723, 1.881668], [2.720248, 0.211277, 5.645005], [0.041752, 2.973277, 5.645005]]}}], "superlattice": {"thicknesses_A": {"CaTiO₃": 20.7, "Sr₀.₅Ca₀.₅TiO₃": 25.0}, "atoms_held": [1, 3, 6, 8, 11, 14, 17, 20, 23, 26, 29, 31, 34, 36, 39, 42, 45, 48, 51, 53, 56, 59, 63, 66, 70, 73, 76, 79, 82, 85, 89, 92, 95, 98, 102, 105, 108, 111, 115, 118], "structure_before_relaxing_A": {"symbols": ["O", "O", "O", "O", "O", "O", "O", "O", "O", "O", "O", "O", "O", "O", "O", "O", "O", "O", "O", "O", "O", "O", "O", "O", "O", "O", "O", "O", "O", "O", "O", "O", "O", "Ti", "Ti", "Ti", "Ti", "Ti", "Ti", "Ti", "Ti", "Ti", "Ti", "Ti", "Ca", "Ca", "Ca", "Ca", "Ca", "Ca", "Ca", "Ca", "Ca", "Ca", "Ca", "O", "O", "O", "O", "O", "O", "O", "O", "O", "O", "O", "O", "O", "O", "O", "O", "O", "O", "O", "O", "O", "O", "O", "O", "O", "O", "O", "O", "O", "O", "O", "O", "O", "O", "O", "O", "O", "O", "O", "Ti", "Ti", "Ti", "Ti", "Ti", "Ti", "Ti", "Ti", "Ti", "Ti", "Ti", "Ti", "Ti", "Sr", "Sr", "Sr", "Ca", "Ca", "Ca", "Sr", "Sr", "Sr", "Sr", "Ca", "Ca", "Ca"], "cell": [[5.524, 0.0, 0.0], [0.0, 5.524, 0.0], [0.0, 0.0, 45.659917]], "positions": [[1.194969, 1.569515, 45.349932], [1.194969, 1.569515, 7.216688], [1.194969, 1.569515, 14.743361], [3.956969, 1.192485, 7.836658], [3.956969, 1.192485, 15.363331], [1.567031, 4.331515, 45.349932], [1.567031, 4.331515, 7.216688], [1.567031, 4.331515, 14.743361], [4.329031, 3.954485, 7.836658], [4.329031, 3.954485, 15.363331], [0.437428, 0.104485, 1.881668], [0.437428, 0.104485, 9.408341], [0.437428, 0.104485, 16.935014], [2.324572, 2.866485, 1.881668], [2.324572, 2.866485, 9.408341], [2.324572, 2.866485, 16.935014], [1.194969, 1.569515, 4.073322], [1.194969, 1.569515, 11.599995], [1.194969, 1.569515, 19.126668], [3.956969, 1.192485, 3.453351], [3.956969, 1.192485, 10.980024], [3.956969, 1.192485, 18.506697], [1.567031, 4.331515, 4.073322], [1.567031, 4.331515, 11.599995], [1.567031, 4.331515, 19.126668], [4.329031, 3.954485, 3.453351], [4.329031, 3.954485, 10.980024], [4.329031, 3.954485, 18.506697], [5.086572, 5.419515, 5.645005], [5.086572, 5.419515, 13.171678], [3.199428, 2.657515, 5.645005], [3.199428, 2.657515, 13.171678], [3.199428, 2.657515, 20.698351], [0.0, 0.0, -0.0], [0.0, 0.0, 7.526673], [0.0, 0.0, 15.053346], [2.762, 2.762, 7.526673], [2.762, 2.762, 15.053346], [0.0, 0.0, 3.763337], [0.0, 0.0, 11.29001], [0.0, 0.0, 18.816683], [2.762, 2.762, 3.763337], [2.762, 2.762, 11.29001], [2.762, 2.762, 18.816683], [2.803752, 5.312723, 1.881668], [2.803752, 5.312723, 9.408341], [2.803752, 5.312723, 16.935014], [5.482248, 2.550723, 1.881668], [5.482248, 2.550723, 9.408341], [5.482248, 2.550723, 16.935014], [2.720248, 0.211277, 5.645005], [2.720248, 0.211277, 13.171678], [0.041752, 2.973277, 5.645005], [0.041752, 2.973277, 13.171678], [0.041752, 2.973277, 20.698351], [1.233741, 1.529197, 22.315303], [1.233741, 1.529197, 29.995785], [1.233741, 1.529197, 37.676267], [4.021328, 1.258563, 22.694398], [4.021328, 1.258563, 30.37488], [4.021328, 1.258563, 38.055362], [4.021328, 1.258563, 0.075927], [1.502672, 4.265437, 22.542544], [1.502672, 4.265437, 30.223026], [1.502672, 4.265437, 37.903508], [4.290259, 3.994803, 22.921639], [4.290259, 3.994803, 30.602121], [4.290259, 3.994803, 38.282603], [4.290259, 3.994803, 0.303168], [0.233055, 0.21989, 24.538591], [0.233055, 0.21989, 32.219073], [0.233055, 0.21989, 39.899555], [2.452506, 2.632351, 24.538591], [2.452506, 2.632351, 32.219073], [2.452506, 2.632351, 39.899555], [1.233741, 1.529197, 26.76188], [1.233741, 1.529197, 34.442362], [1.233741, 1.529197, 42.122844], [4.021328, 1.258563, 26.382785], [4.021328, 1.258563, 34.063267], [4.021328, 1.258563, 41.743749], [1.502672, 4.265437, 26.534639], [1.502672, 4.265437, 34.215121], [1.502672, 4.265437, 41.895603], [4.290259, 3.994803, 26.155544], [4.290259, 3.994803, 33.836026], [4.290259, 3.994803, 41.516508], [5.290945, 5.30411, 20.69835], [5.290945, 5.30411, 28.378832], [5.290945, 5.30411, 36.059314], [5.290945, 5.30411, 43.739796], [3.071494, 2.891649, 28.378832], [3.071494, 2.891649, 36.059314], [3.071494, 2.891649, 43.739796], [0.0, 0.0, 22.618471], [0.0, 0.0, 30.298953], [0.0, 0.0, 37.979435], [2.762, 2.762, 22.618471], [2.762, 2.762, 30.298953], [2.762, 2.762, 37.979435], [2.762, 2.762, 0.0], [0.0, 0.0, 26.458712], [0.0, 0.0, 34.139194], [0.0, 0.0, 41.819676], [2.762, 2.762, 26.458712], [2.762, 2.762, 34.139194], [2.762, 2.762, 41.819676], [2.789813, 5.462983, 24.538591], [2.789813, 5.462983, 32.219073], [2.789813, 5.462983, 39.899555], [0.022833, 2.663998, 24.538591], [0.022833, 2.663998, 32.219073], [0.022833, 2.663998, 39.899555], [2.734187, 0.061017, 20.69835], [2.734187, 0.061017, 28.378832], [2.734187, 0.061017, 36.059314], [2.734187, 0.061017, 43.739796], [5.501167, 2.860002, 28.378832], [5.501167, 2.860002, 36.059314], [5.501167, 2.860002, 43.739796]]}, "structure_after_relaxing_A": {"symbols": ["O", "O", "O", "O", "O", "O", "O", "O", "O", "O", "O", "O", "O", "O", "O", "O", "O", "O", "O", "O", "O", "O", "O", "O", "O", "O", "O", "O", "O", "O", "O", "O", "O", "Ti", "Ti", "Ti", "Ti", "Ti", "Ti", "Ti", "Ti", "Ti", "Ti", "Ti", "Ca", "Ca", "Ca", "Ca", "Ca", "Ca", "Ca", "Ca", "Ca", "Ca", "Ca", "O", "O", "O", "O", "O", "O", "O", "O", "O", "O", "O", "O", "O", "O", "O", "O", "O", "O", "O", "O", "O", "O", "O", "O", "O", "O", "O", "O", "O", "O", "O", "O", "O", "O", "O", "O", "O", "O", "O", "Ti", "Ti", "Ti", "Ti", "Ti", "Ti", "Ti", "Ti", "Ti", "Ti", "Ti", "Ti", "Ti", "Sr", "Sr", "Sr", "Ca", "Ca", "Ca", "Sr", "Sr", "Sr", "Sr", "Ca", "Ca", "Ca"], "cell": [[5.524, 0.0, 0.0], [0.0, 5.524, 0.0], [0.0, 0.0, 45.659917]], "positions": [[1.180834, 1.608097, 45.335813], [1.194969, 1.569515, 7.216688], [1.162836, 1.548988, 14.720476], [3.956969, 1.192485, 7.836658], [3.94934, 1.146289, 15.349701], [1.517509, 4.319471, 45.471498], [1.567031, 4.331515, 7.216688], [1.595687, 4.31603, 14.751578], [4.329031, 3.954485, 7.836658], [4.327671, 3.909599, 15.368338], [0.421894, 0.143394, 1.881935], [0.437428, 0.104485, 9.408341], [0.426556, 0.142259, 16.929631], [2.334433, 2.817374, 1.887297], [2.324572, 2.866485, 9.408341], [2.33032, 2.819404, 16.923657], [1.149693, 1.555543, 4.096897], [1.194969, 1.569515, 11.599995], [1.18166, 1.603744, 19.131875], [3.942294, 1.137356, 3.46721], [3.956969, 1.192485, 10.980024], [3.938716, 1.22688, 18.550188], [1.607129, 4.322445, 4.062756], [1.567031, 4.331515, 11.599995], [1.513547, 4.313844, 19.000417], [4.332536, 3.901438, 3.443306], [4.329031, 3.954485, 10.980024], [4.299411, 4.013462, 18.496539], [5.08091, 5.391925, 5.645746], [5.086572, 5.419515, 13.171678], [3.203215, 2.640981, 5.645778], [3.199428, 2.657515, 13.171678], [3.130523, 2.809789, 20.716261], [0.001258, -0.101112, 0.020613], [0.0, 0.0, 7.526673], [-0.01443, 0.102712, 15.038177], [2.762, 2.762, 7.526673], [2.786973, 2.851397, 15.045607], [-0.020522, 0.114639, 3.778311], [0.0, 0.0, 11.29001], [-0.000586, -0.103556, 18.786541], [2.790297, 2.863973, 3.770426], [2.762, 2.762, 11.29001], [2.706086, 2.668551, 18.806304], [2.781295, 5.316965, 1.868493], [2.803752, 5.312723, 9.408341], [2.783846, 5.313709, 16.938405], [5.484317, 2.562848, 1.830823], [5.482248, 2.550723, 9.408341], [5.481263, 2.55965, 16.975735], [2.71588, 0.24096, 5.641097], [2.720248, 0.211277, 13.171678], [0.045561, 3.006186, 5.643952], [0.041752, 2.973277, 13.171678], [0.016095, 2.915579, 20.782967], [1.230403, 1.501095, 22.34169], [1.233741, 1.529197, 29.995785], [1.250689, 1.557312, 37.676383], [4.02487, 1.245396, 22.775782], [4.021328, 1.258563, 30.37488], [4.038275, 1.272391, 38.07726], [3.938794, 1.229285, 0.252992], [1.491329, 4.234228, 22.491834], [1.502672, 4.265437, 30.223026], [1.525731, 4.28741, 37.88854], [4.276565, 3.971398, 22.936928], [4.290259, 3.994803, 30.602121], [4.318132, 4.009259, 38.285148], [4.301355, 4.015342, 0.307305], [0.263447, 0.194195, 24.553318], [0.233055, 0.21989, 32.219073], [0.259891, 0.19487, 39.899821], [2.431338, 2.657982, 24.551854], [2.452506, 2.632351, 32.219073], [2.436619, 2.661047, 39.901537], [1.250106, 1.555777, 26.77784], [1.233741, 1.529197, 34.442362], [1.228604, 1.505291, 42.113436], [4.038897, 1.269749, 26.369209], [4.021328, 1.258563, 34.063267], [4.022376, 1.242561, 41.68549], [1.52616, 4.284374, 26.561899], [1.502672, 4.265437, 34.215121], [1.496063, 4.239171, 41.962345], [4.316902, 4.00828, 26.161415], [4.290259, 3.994803, 33.836026], [4.282149, 3.968544, 41.521986], [5.236963, 5.362136, 20.724991], [5.28958, 5.312558, 28.384643], [5.290945, 5.30411, 36.059314], [5.242666, 5.363101, 43.736677], [3.084764, 2.892144, 28.384594], [3.071494, 2.891649, 36.059314], [3.127118, 2.813113, 43.745227], [0.022232, 0.070478, 22.620277], [0.0, 0.0, 30.298953], [-0.03881, -0.05489, 37.995702], [2.807662, 2.810018, 22.640295], [2.762, 2.762, 30.298953], [2.70448, 2.729295, 37.971301], [2.707217, 2.671005, 0.001061], [-0.050003, -0.053242, 26.45179], [0.0, 0.0, 34.139194], [0.024979, 0.069452, 41.837632], [2.691075, 2.733039, 26.477928], [2.762, 2.762, 34.139194], [2.810511, 2.808903, 41.817018], [2.776836, 5.457337, 24.556062], [2.789813, 5.462983, 32.219073], [2.781702, 5.455662, 39.897508], [-0.001853, 2.63883, 24.568871], [0.022833, 2.663998, 32.219073], [0.005779, 2.639374, 39.884201], [2.749436, 0.083046, 20.725782], [2.727112, 0.054697, 28.389126], [2.734187, 0.061017, 36.059314], [2.750492, 0.083389, 43.736461], [5.476553, 2.843092, 28.398594], [5.501167, 2.860002, 36.059314], [5.539289, 2.915181, 43.677391]]}}, "run_times": ["r²SCAN relaxation of a strained layer in the DFT code, 4 runs (20 atoms): 21 to 69 s each on 16 vCPUs (AMD EPYC, Intel Xeon).", "r²SCAN bands and permittivity of a strained layer in the DFT code, 2 runs (20 atoms): 64 to 73 s each on 16 vCPUs (AMD EPYC).", "r²SCAN, HSE06, dielectric-dependent hybrid and spin–orbit levels of a strained layer in the DFT code, 2 runs (20 atoms): 101 to 117 s each on 16 vCPUs (AMD EPYC, Intel Xeon).", "r²SCAN relaxation of the superlattice (120 atoms): 321 s on 16 vCPUs (Intel Xeon)."]}